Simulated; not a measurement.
{"material": "A free film of antipolar orthorhombic (Pbca) HfO2 with (011) faces, 12 layers of cations thick, at its crystal's own lattice, bare", "series": ["A free film of antipolar orthorhombic (Pbca) HfO2 with (011) faces, at its crystal's own lattice, bare. What changes is the thickness.", "A free film of HfO2 with faces that come from the fluorite cube's {110}, 12 layers of cations thick, at its crystal's own lattice, bare. What changes is the phase and its face.", "A free film of a compound in the phase antipolar orthorhombic (Pbca) with (011) faces, 12 layers of cations thick, at its crystal's own lattice, bare. What changes is the compound."], "method": "Plane-wave PAW DFT in VASP 6.6.1, with static nuclei and a 600 eV cutoff, on a neutral periodic film of Hf48O96 with 14 Å of vacuum and a dipole correction. It was cut from the crystal's r²SCAN+rVV10 structure (indexed on a cell of 9.976, 5.215 and 5.042 Å at 90.0°, 90.0° and 90.0°), with a face of 7.254 × 9.976 Å at 90.0°. Energies are on a 1×1 k-mesh that is shifted off Γ. Levels are on a 2×2 one with Γ, which can miss a band's edge, and so are HSE06's energies, as differences from r²SCAN+rVV10's. One-shot HSE06 is HSE06's energy and levels on r²SCAN+rVV10's orbitals, without self-consistency. There is no vibrational energy, substrate or electrode. The learned potential PET-MAD, with an electrostatic term of ours, relaxed 878 arrangements of a face on 3 cuts of the crystal, with the inside held, and then 57 whole films. It also relaxed 15 starts made from the forms that like films take at another thickness or strain, in a smaller cell or in a like compound. With steps from PET-MAD, r²SCAN+rVV10 relaxed 5 structures, and this is the lowest that keeps the phase. The others ended +1.14, +1.66, +1.91 and +2.16 eV from it. No larger cell was searched, and no other phase unless this film or a like one fell into it. Every atom was free, with no symmetry. The other functionals' values are single points on that structure and on its crystal's. By our own marks, a film keeps its phase if at most a twentieth of its middle layers' bonds break, as few are new, and as vectors they lie within 0.35 Å of the crystal's on average. A bond that moves by over 1.2 Å counts as broken.", "known_errors": ["r²SCAN+rVV10's bare surface energies, as means over Wulff shapes, against 17 measured on oxides, nearly all by calorimetry on powders: 28% off on average (our mark is 25%), and 7 are too large in size; the changes between them are 79% off (mark 50%), and 37 of 49 go the right way. This missed our marks. The measurements disagree too: monoclinic ZrO2 has 3.45 J/m² by its heat of solution (Radha et al., 2009), and 1.93 by that of adsorbing water (Drazin and Castro, 2015).", "r²SCAN+rVV10's shifts of the outer atoms, against 18 from diffraction on TiO2, Al2O3, MgO and ZnO: 64% off on average (our mark is 40%), and 12 are too large in size; 16 of 18 have the right sign. This missed our marks.", "The crystals' ionisation energies in HSE06, one-shot or self-consistent, against 9 from photoemission on oxides and GaN: 7% off on average (our mark is 10%), and 3 are too large in size; the changes between them are 71% off (mark 50%), and 24 of 27 go the right way. This missed our marks.", "A search with twice the effort, from another seed, found a lower form, by over 0.02 J/m², in 0 of 40 bare films that keep their phase. The largest gain was 0.00 J/m², or 0% of their mean surface energy.", "The records give the forms so found, but a film with no such start may have missed as much.", "In PBEsol, Quantum ESPRESSO's energies for each area differ from VASP's by 1.1% on average, in 82 of our bare films.", "On average over the 348 of our bare HfO2 films that had both, one-shot HSE06 differs from self-consistent HSE06 by 0.3% in the energy for each area, +0.05 eV (+0.6%) in the ionisation energy and +0.13 eV (+2.5%) in the gap.", "Another code, our DFT code, with its own PAW files, puts the polar, antipolar and tetragonal crystals' r²SCAN+rVV10 energies over the monoclinic's within 2.1 meV per cation of VASP's, and within 3.5%."], "doubts": ["It was cut through a plane of cations, which left at least one face grooved or stepped, with its outer plane only partly filled. Its layers here are equal groups of cations in order of their heights as cut, and one may span two planes."], "thickness_at_the_crystal's_density_nm": 2.17, "r²SCAN+rVV10_phase": "Of the 162 bonds that its middle has as cut, it has broken 0, and it has made 0 new. As vectors they lie 0.02 Å from the crystal's. The coordination there is 6.9. So it keeps its phase.", "energies": {"about": "The film's energy over that of its crystal, for the area of its two faces, so it's their mean.", "surface_energy_J_per_m2": {"r²SCAN+rVV10": 2.003, "r²SCAN": 1.713, "PBEsol": 1.599, "LDA": 1.861, "one-shot HSE06": 1.537, "spread_as_percent_of_the_main_value": 23}, "the_compound's_usual_phase": "monoclinic (P2₁/c)", "the_film's_energy_over_that_phase's_crystal_meV_per_cation": {"r²SCAN+rVV10": 400.9, "r²SCAN": 366.6, "PBEsol": 343.3, "LDA": 379.2, "one-shot HSE06": 346.2}, "its_own_crystal's_part_of_that_meV_per_cation": {"r²SCAN+rVV10": 24.0, "r²SCAN": 44.1, "PBEsol": 42.3, "LDA": 28.9, "one-shot HSE06": 56.9}}, "r²SCAN+rVV10_stress": {"about": "The film's stress beyond its crystal's, as the mean of its two faces. It's positive where a face would shrink, and x is along the cell's first axis.", "surface_stress_N_per_m": {"xx": 3.22, "yy": 0.3, "xy": 0.02}}, "levels_eV": {"the_top's_vacuum_over_the_bottom's": {"r²SCAN+rVV10": -0.01, "r²SCAN": -0.01, "PBEsol": -0.01, "LDA": -0.01}, "about_the_edges": "Against the vacuum beside each face. The film's own edges are its last filled and first empty levels, wherever in the film they lie. The crystal's edges are those of the bulk, placed by the mean potential at the middle layers' cations, so they leave out surface states and confinement.", "the_film's_own_edges": {"r²SCAN+rVV10": {"top": {"ionisation_energy": 6.76, "electron_affinity": 2.55}, "bottom": {"ionisation_energy": 6.77, "electron_affinity": 2.56}, "gap": 4.21}, "one-shot HSE06": {"top": {"ionisation_energy": 7.52, "electron_affinity": 2.09}, "bottom": {"ionisation_energy": 7.53, "electron_affinity": 2.1}, "gap": 5.43}}, "the_crystal's_edges": {"r²SCAN+rVV10": {"top": {"ionisation_energy": 7.27, "electron_affinity": 2.45}, "bottom": {"ionisation_energy": 7.28, "electron_affinity": 2.46}, "gap": 4.82}, "one-shot HSE06": {"top": {"ionisation_energy": 8.03, "electron_affinity": 1.97}, "bottom": {"ionisation_energy": 8.03, "electron_affinity": 1.98}, "gap": 6.06}}}, "r²SCAN+rVV10_structure": {"about": "Coordinations are Hoppe's effective ones, with their weighted bond lengths. An anion's charge is Bader's, with its hydrogens'. A face's anions are those down to 1.2 Å under its outer layer of cations.", "space_group_within_0.05_A": "P2_1", "its_cut_leaves_two_like_faces": true, "the_crystal": {"coordination": 6.9, "bond_A": 2.132, "bader_charge_e": 2.66, "anions": ["8 O on 3 cations at 2.10 Å, -1.33 e", "8 O on 4 cations at 2.17 Å, -1.34 e"]}, "layers_of_cations_from_the_top": {"coordination": [5.1, 6.3, 6.8, 6.9, 6.9, 6.9, 6.9, 6.9, 6.9, 6.8, 6.3, 5.1], "bond_A": [2.07, 2.11, 2.129, 2.131, 2.133, 2.132, 2.132, 2.133, 2.131, 2.129, 2.11, 2.07], "bader_charge_e": [2.6, 2.63, 2.66, 2.66, 2.66, 2.66, 2.66, 2.66, 2.66, 2.66, 2.63, 2.6]}, "each_face's_anions_and_any_foreign_ones_inside": {"top": ["4 O on 2 cations at 1.99 Å, -1.26 e", "5 O on 3 cations at 2.13 Å, -1.32 e", "2 O on 4 cations at 2.15 Å, -1.33 e"], "bottom": ["4 O on 2 cations at 1.99 Å, -1.26 e", "5 O on 3 cations at 2.13 Å, -1.32 e", "2 O on 4 cations at 2.15 Å, -1.33 e"]}, "cell_A": [[7.254, 0.0, 0.0], [0.0, 9.976, 0.0], [0.0, 0.0, 37.5]], "fractional_positions": {"O": "0.5782 0.3496 0.8135; 0.0677 0.4938 0.7908; 0.9543 0.2150 0.7904; 0.4847 0.5799 0.7854; 0.3201 0.2221 0.7673; 0.8013 0.5225 0.7436; 0.7838 0.0329 0.7423; 0.6762 0.2942 0.7417; 0.2833 0.9936 0.7417; 0.9450 0.7857 0.7403; 0.3037 0.4691 0.7381; 0.3037 0.7189 0.7224; 0.0464 0.2876 0.7168; 0.5409 0.9742 0.6954; 0.0395 0.0252 0.6947; 0.6654 0.7130 0.6936; 0.4223 0.2110 0.6930; 0.0339 0.5233 0.6927; 0.5380 0.4750 0.6904; 0.0419 0.7903 0.6694; 0.7843 0.2096 0.6689; 0.2865 0.5235 0.6460; 0.7927 0.4778 0.6458; 0.4064 0.7898 0.6455; 0.2767 0.0232 0.6448; 0.7733 0.9739 0.6447; 0.1521 0.2880 0.6444; 0.5246 0.2889 0.6214; 0.7810 0.7090 0.6200; 0.0285 0.9750 0.5983; 0.5289 0.0222 0.5976; 0.8939 0.2066 0.5970; 0.1508 0.7086 0.5961; 0.5173 0.5222 0.5958; 0.0193 0.4755 0.5950; 0.5202 0.7888 0.5728; 0.2670 0.2085 0.5727; 0.7697 0.5220 0.5496; 0.2729 0.4759 0.5491; 0.6370 0.2896 0.5487; 0.8918 0.7895 0.5481; 0.2572 0.9751 0.5477; 0.7595 0.0219 0.5472; 0.0088 0.2893 0.5246; 0.2630 0.7081 0.5236; 0.5110 0.9756 0.5015; 0.0131 0.0222 0.5010; 0.3786 0.2083 0.5003; 0.6335 0.7083 0.4998; 0.9996 0.5221 0.4991; 0.5017 0.4754 0.4986; 0.7496 0.2081 0.4764; 0.0039 0.7893 0.4755; 0.2532 0.5222 0.4529; 0.7555 0.4752 0.4524; 0.1214 0.2895 0.4519; 0.3762 0.7898 0.4513; 0.7398 0.9759 0.4510; 0.2429 0.0219 0.4504; 0.7456 0.7086 0.4274; 0.4925 0.2889 0.4273; 0.9934 0.9758 0.4051; 0.4954 0.0224 0.4043; 0.8614 0.2087 0.4040; 0.1183 0.7068 0.4031; 0.4839 0.5222 0.4025; 0.9843 0.4749 0.4017; 0.2317 0.2092 0.3800; 0.4881 0.7891 0.3787; 0.8610 0.7882 0.3557; 0.2395 0.4742 0.3554; 0.7360 0.5236 0.3553; 0.6072 0.2899 0.3545; 0.2200 0.9779 0.3543; 0.7261 0.0235 0.3541; 0.2284 0.7099 0.3312; 0.9709 0.2903 0.3305; 0.4747 0.9753 0.3097; 0.9788 0.0236 0.3074; 0.5900 0.7113 0.3071; 0.3472 0.2132 0.3065; 0.9735 0.5253 0.3054; 0.4718 0.4744 0.3046; 0.9663 0.7877 0.2834; 0.7088 0.2197 0.2774; 0.7093 0.9698 0.2619; 0.0690 0.2860 0.2596; 0.7297 0.4943 0.2584; 0.3374 0.7948 0.2584; 0.2289 0.5336 0.2577; 0.2110 0.0226 0.2566; 0.6931 0.7225 0.2328; 0.5250 0.0785 0.2147; 0.0586 0.7165 0.2097; 0.9449 0.9949 0.2093; 0.4356 0.8485 0.1865", "Hf": "0.3374 0.4069 0.7899; 0.8036 0.3741 0.7858; 0.0588 0.1228 0.7475; 0.0633 0.6109 0.7431; 0.5198 0.1181 0.7375; 0.5284 0.6055 0.7343; 0.8142 0.8885 0.7008; 0.8078 0.3821 0.6964; 0.2683 0.8902 0.6924; 0.2702 0.3805 0.6879; 0.5494 0.1109 0.6487; 0.5551 0.6192 0.6471; 0.0089 0.1108 0.6424; 0.0181 0.6189 0.6410; 0.2940 0.8836 0.6006; 0.2894 0.3838 0.6000; 0.7534 0.3831 0.5939; 0.7573 0.8851 0.5930; 0.0304 0.1141 0.5523; 0.0352 0.6140 0.5511; 0.4934 0.1142 0.5454; 0.4997 0.6146 0.5445; 0.7718 0.3836 0.5038; 0.7771 0.8836 0.5031; 0.2355 0.3837 0.4970; 0.2409 0.8837 0.4962; 0.5130 0.1146 0.4556; 0.5193 0.6142 0.4547; 0.9775 0.1142 0.4490; 0.9823 0.6143 0.4477; 0.2554 0.3852 0.4071; 0.2593 0.8831 0.4062; 0.7233 0.8840 0.4001; 0.7187 0.3838 0.3995; 0.9945 0.1190 0.3591; 0.0039 0.6108 0.3577; 0.4576 0.1196 0.3530; 0.4633 0.6112 0.3514; 0.7426 0.8806 0.3122; 0.7444 0.3905 0.3076; 0.2048 0.8825 0.3037; 0.1986 0.3888 0.2992; 0.4843 0.1056 0.2658; 0.4932 0.6184 0.2625; 0.9498 0.1114 0.2570; 0.9544 0.6234 0.2526; 0.2107 0.8749 0.2142; 0.6757 0.9070 0.2102"}}, "run_times": ["a crystal's r²SCAN+rVV10 relaxation in VASP, with steps from PET-MAD, 2 runs (12 to 24 atoms): 473 to 482 s each on 16 vCPUs (AMD EPYC).", "a search of the faces with the learned potential PET-MAD, 4 runs (144 atoms): 414 to 783 s each on 16 vCPUs (AMD EPYC, Intel Xeon).", "a film's r²SCAN+rVV10 relaxation in VASP, with steps from PET-MAD, 5 runs (144 atoms): 891 to 2,090 s each on 32 vCPUs (AMD EPYC, Intel Xeon).", "relaxations with the learned potential PET-MAD, 3 runs (144 atoms): 63 to 144 s each on 8 vCPUs (AMD EPYC, Intel Xeon).", "a film's single points in VASP, in r²SCAN+rVV10, r²SCAN, PBEsol and the LDA, with Bader's charges by critic2 (144 atoms): 2,461 s on 32 vCPUs (AMD EPYC).", "a film's one-shot HSE06 single point in VASP, after one in r²SCAN+rVV10 (144 atoms): 8,205 s on 32 vCPUs (Intel Xeon).", "a crystal's single points in VASP, in r²SCAN+rVV10, r²SCAN, PBEsol and the LDA, with Bader's charges by critic2 (24 atoms): 398 s on 8 vCPUs (AMD EPYC).", "a crystal's one-shot HSE06 single point in VASP, after one in r²SCAN+rVV10, 2 runs (24 atoms): 238 to 524 s each on 16 vCPUs (AMD EPYC, Intel Xeon).", "a crystal's single points in VASP, in r²SCAN+rVV10, r²SCAN, PBEsol and the LDA, with Bader's charges by critic2, 2 runs (12 to 24 atoms): 176 to 325 s each on 16 vCPUs (AMD EPYC).", "a crystal's one-shot HSE06 single point in VASP, after one in r²SCAN+rVV10 (12 atoms): 135 s on 8 vCPUs (AMD EPYC)."]}